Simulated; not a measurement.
{"formula": "CrBr3", "space_group": "R-3", "property": "relaxed structure and ground state", "method": {"name": "PBE+D3", "program": "dft", "in_general": "The crystal is relaxed with density functional theory in a plane-wave PAW code, using PBE+D3, with spin. That is PBE, a GGA functional, with the D3(BJ) correction for dispersion forces. DFT starts from a learned potential's guess (PET-MAD or PET-OMat) where that lies near the starting structure, and from the starting structure too where the guess goes far. A few collinear magnetic orders are tried wherever a moment survives, and the relaxation keeps the starting symmetry unless such an order lowers it. All this is at 0 K, for perfectly ordered crystals, without zero-point energy, spin–orbit coupling or a Hubbard U.", "caveats": ["It is sometimes given in P3, a subgroup of this structure's R-3."]}, "caution": "Some of these results are doubtful; see the notes after them.", "structure": {"cell": {"a": 6.305, "c": 18.2}, "sites": [["Cr", "6c", 0, 0, 0.1664], ["Br", "18f", -0.0177, 0.3165, 0.088]], "relaxed_in": "PBE+D3", "starting_structure": "a measured one from the Crystallography Open Database", "before_relaxation": {"space_group": "R-3", "cell": {"a": 6.26, "c": 18.2}, "sites": [["Cr", "6c", 0, 0, 0.1667], ["Br", "18f", 0, 0.3333, 0.0887]]}}, "values": {"volume_Å3_per_atom": 26.11, "density_g_per_cm3": 4.64, "formation_energy_eV_per_atom": -0.814, "band_gap_eV": 1.42, "least_direct_gap_eV": 1.49, "magnetic_order": "ferromagnetic", "net_spin_moment_μB_per_formula_unit": 3.0, "largest_atomic_spin_moment_μB": 2.77}, "measured": ["Measured at an unlisted temperature: a = 6.260 Å and c = 18.200 Å (Kongelige Norske Videnskapers Selskab, Forhandlinger 5, 42, 1932; COD 1010151). Cells that old were often given in kX units, and so may be 0.2% too short. The relaxed volume is 1.4% larger. In the measured cell, the relaxed fractional coordinates put every atom within 0.11 Å of its measured place."], "notes_on_the_results": {"notes": ["Relaxed CrBr₃: space group R-3, 8 atoms in the primitive cell, 26.11 Å³ per atom, 4.64 g/cm³", "Neighbours: Cr has 6 Br at 2.50 Å [CrBr₆ octahedron, angles 87 to 93°]. Br has 2 Cr at 2.50 Å (93° apart). The shortest Cr–Cr distance is 3.64 Å.", "The strongest bonds, judged by their lengths, form layers, and the shortest contact between those is Br–Br at 3.81 Å.", "DFT ends in this structure both from the starting structure and from a learned potential's guess.", "Formation energy: −0.814 eV per atom, from antiferromagnetic bcc Cr (space group Im-3m) and solid Br₂ (space group Cmce).", "D3's coefficients for Cr aren't steady in this crystal. As its lengths go from 85% to 102%, their change moves D3's energy by 71 meV per atom, by the program s-dftd3. In our tests of HSE06+D3, crystals in which it moved by over 8 meV per atom typically came out 2% larger in volume than in r²SCAN+rVV10, and others 3% smaller. So this cell and its energy may be false.", "Magnetism: ferromagnetic, with a net moment of 3.00 μB per formula unit (μ₀M = 0.335 T). The moments within atomic spheres, whose radii are about 0.4 of each atom's shortest bond and so grow with it, are Cr 2.77 μB.", "This is the lowest state found from ten collinear starts. On the structure relaxed from parallel spins, rougher runs with fewer k-points give the states these energies in meV per Cr, by the share of Cr–Cr pairs that are opposed: parallel, 0; none at 3.64 Å, all at 6.06 Å and all at 7.08 Å, +1.8; 1/3 at 3.64 Å, none at 6.06 Å and 4/9 at 7.08 Å, +5.9; 1/3 at 3.64 Å, all at 6.06 Å and 5/9 at 7.08 Å, +5.9; all at 3.64 Å, all at 6.06 Å and 1/3 at 7.08 Å, +13.0. With the full k-points, and relaxed only where that promised a gain, the best other state lies 1.9 meV per Cr higher. The list leaves out further states, from +6.0 up.", "Band gap (PBE+D3): 1.42 eV, indirect, from the zone-boundary point k = (0.5, 0, 0.5) to a point near k = (0.2, 0.27, 1.02). Both edges belong to the majority spin. The least direct gap within one spin is 1.49 eV, at a point near k = (0.33, 0.13, 0.93). Here k is in the reciprocal axes of the conventional cell."], "on_the_method": {"caveats": ["D3's coefficients for Cr aren't steady in this crystal. As its lengths go from 85% to 102%, their change moves D3's energy by 71 meV per atom, by the program s-dftd3. In our tests of HSE06+D3, crystals in which it moved by over 8 meV per atom typically came out 2% larger in volume than in r²SCAN+rVV10, and others 3% smaller. So this cell and its energy may be false.", "D3's coefficients change steeply with this crystal's size, which may have given it a false cell, energy, modulus or magnetic order."]}}, "run_times": {"this_calculation": ["PBE+D3 single point, 12 runs: from 4 s (8 atoms, 50 k-points, light settings) to 10 s (16 atoms, 32 k-points, spin-polarised, light settings) on 4 vCPUs (AMD EPYC), summing to 74 s.", "PBE+D3 single point (32 atoms, 16 k-points, spin-polarised, light settings): 6 s on 16 vCPUs (AMD EPYC).", "PBE+D3 relaxation, 3 runs (8 atoms, spin-polarised): from 6 s (4×4×4 k-mesh, 2 steps) to 10 s (50 k-points, 7 steps) on 4 vCPUs (AMD EPYC), summing to 23 s.", "PBE+D3 relaxation, 2 runs (spin-polarised, 2 steps): 6 s (8 atoms, 200 k-points) and 13 s (16 atoms, 100 k-points) on 16 vCPUs (Intel Xeon).", "PBE+D3 single point with band energies, 2 runs (8 atoms, 200 k-points, spin-polarised): 5 s (bands at 79 k-points) and 6 s (bands at 69 k-points) on 16 vCPUs (AMD EPYC).", "PBE+D3 single point with band energies (8 atoms, 200 k-points, bands at 45 k-points, spin-polarised): 10 s on 4 vCPUs (AMD EPYC).", "s-dftd3, D3 dispersion energies at several volumes (8 atoms): 1 s on 4 vCPUs (Intel Xeon).", "Together these used 17 vCPU-minutes."]}}